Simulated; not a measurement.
{"formula": "Ru2Ge3", "space_group": "P-4c2", "property": "piezoelectric response", "method": {"name": "r²SCAN, from the Berry phases and stresses of strained cells, the Born charges and the vibrations at Γ, at 0 K", "program": "dft", "known_error": "In our tests of r²SCAN on three crystals like wurtzite, d₃₃ was 2 to 20% from the measured one, and a soft crystal's coefficients, or those whose electrons' and atoms' parts largely cancel, can be much further off."}, "notes": ["The remaining notes are on the crystal's structure and ground state.", "A real form can lie above another if it is made at high pressure or temperature. DFT can also misrank two forms, as r²SCAN puts rutile above anatase, and hcp Co above bcc.", "In an intermetallic compound, boride, carbide or silicide of a transition metal, the gap in r²SCAN can be too wide as well as too narrow."], "caution": "Some of these results are doubtful; see the notes after them.", "structure": {"cell": {"a": 5.736, "c": 9.278}, "sites": [["Ru", "2a", 0, 0, 0.25], ["Ru", "2d", 0.5, 0.5, 0], ["Ru", "4i", 0, 0.5, 0.1233], ["Ge", "4e", 0.3265, 0.3265, 0.25], ["Ge", "8j", 0.1517, 0.2823, 0.9143]], "relaxed_in": "r²SCAN", "starting_structure": "a calculated one from the Materials Project"}, "values": {"largest_longitudinal_e_C_per_m2": null, "largest_longitudinal_d_pC_per_N": null, "largest_shear_d_pC_per_N": null, "size_of_hydrostatic_d_pC_per_N": null, "largest_longitudinal_g_mV_m_per_N": null, "largest_thickness_coupling_k2_percent": null, "largest_shear_thickness_coupling_k2_percent": null, "largest_clamped_film_e31f_C_per_m2": null, "largest_harvesting_figure_GPa": null, "e_C_per_m2": null, "d_pC_per_N": null}, "ground_state": {"method": "r²SCAN", "program": "dft", "energy_above_hull_meV_per_atom": 6, "magnetic_order": "none"}, "notes_on_the_results": {"notes": ["No reliable coefficients were found. The lowest vibration at Γ has a frequency of 17i cm⁻¹, which is within its error of zero, so the calculation can't tell whether the crystal would distort. That vibration's kinetic energy is 78% Ge and 22% Ru.", "The remaining notes are on the crystal's structure and ground state.", "The crystal lies 6 meV per atom above another structure of this formula, one from the Materials Project in space group Pbcn."]}, "run_times": {"this_property": ["r²SCAN DFPT Γ-point phonons, permittivity and Born charges with their ground state (20 atoms, 128 k-points, further k-points of its own for the field's response): 5.1 min on 16 vCPUs (AMD EPYC).", "r²SCAN DFPT Γ-point phonons with their ground state (20 atoms, 512 k-points): 8.9 min on 16 vCPUs (AMD EPYC).", "Together these used 3.7 vCPU-hours."]}}